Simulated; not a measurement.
{"formula": "MnCrN2", "space_group": "I-42d", "property": "plasma frequency and Fermi velocity", "method": {"name": "r²SCAN", "program": "The DFT code and BoltzTraP2 26.3.1", "known_error": "In our tests on 28 metals, its plasma frequencies missed the measured ones by 13% in the median and were mostly too high, most of all in the magnets Fe and FeSn, at 1.7 and 2.6 times the measured."}, "notes": ["BoltzTraP2 interpolated the bands from 330 irreducible k-points. The sums over the Fermi surface are at 300 K, without spin–orbit coupling. The plasma frequency is Drude's, unscreened. All electrons are taken to have one mean free path λ, which isn't calculated. Correlations that make electrons heavier are left out.", "These are the figures of the magnetic order that is given, and can change much with that order.", "The remaining notes are on the crystal's structure and ground state.", "r²SCAN can give a metal moments that are too large, or that the real one lacks, and can choose the wrong order."], "caution": "Some of these results are doubtful; see the notes after them.", "structure": {"cell": {"a": 4.474, "c": 8.836}, "sites": [["Mn", "4a", 0, 0, 0], ["Cr", "4b", 0, 0, 0.5], ["N", "8d", 0.2761, 0.25, 0.125]], "relaxed_in": "r²SCAN", "starting_structure": "a calculated one from the Alexandria database"}, "values": {"plasma_frequency_eV": 1.48, "rms_fermi_velocity_1e5_m_per_s": 2.59, "resistivity_times_mean_free_path_1e-16_ohm_m2": 61.0, "lowest_plasma_frequency_eV": 1.39, "highest_plasma_frequency_eV": 1.52, "resistivity_times_mean_free_path_along_best_axis_1e-16_ohm_m2": 57.9, "resistivity_times_mean_free_path_along_worst_axis_1e-16_ohm_m2": 68.3, "spin_polarisation_of_current_percent": 82}, "ground_state": {"method": "r²SCAN", "program": "dft", "energy_above_hull_meV_per_atom": 98, "magnetic_order": "ferrimagnetic"}, "notes_on_the_results": {"notes": ["The plasma frequency is 1.52 eV in the ab plane and 1.39 along c, with a root mean square of 1.48.", "The resistivity times λ is 57.9 × 10⁻¹⁶ Ω m² in the ab plane and 68.3 along c, with a harmonic mean of 61.0.", "The mean plasma frequency is 1.41 eV for the majority spin and 0.44 eV for the minority spin, which add in squares. In these sums the two spins have 0.12 and 0.01 states per eV and atom, with root-mean-square velocities of 2.61 and 2.39 × 10⁵ m/s. With one relaxation time, the current's spin polarisation is 82%, in favour of the majority spin.", "In this method it has few carriers, whose number rests on a slight overlap of the bands, so these figures are only rough."]}, "run_times": {"this_property": ["r²SCAN single point with band energies, 3 runs (8 atoms, 972 k-points, spin-polarised): from 32 s (bands at 130 k-points) to 49 s (bands at 330 k-points) on 16 vCPUs (Intel Xeon), summing to 2.0 min.", "BoltzTraP2, band interpolation and Boltzmann transport, 2 runs (8 atoms, 6 bands): 3 s (130 irreducible k-points) and 3 s (330 irreducible k-points) on 4 vCPUs (AMD EPYC).", "Together these used 33 vCPU-minutes."]}}